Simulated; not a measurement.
{"formula": "Sr4InGa3", "space_group": "Pmm2", "property": "optical response and colour of a metal", "method": {"name": "r²SCAN", "program": "dft", "known_error": "In our tests on 21 metals, its reflectance near 633 nm missed the measured one by 4 percentage points in the median, but by 19 to 28 in copper, TiN and AuAl₂, and in an earlier test by 38 in VN."}, "notes": ["The spectrum is that of independent particles, without local fields or spin–orbit coupling. The free electrons' damping isn't calculated, but taken as 0.1 eV. The transitions between bands are smeared by 0.1 eV, and their lifetimes, which would smooth peaks and dips, are left out.", "A reflectance is a flat surface's at normal incidence, and the colour is that of its mirror reflection in daylight. They and ε are means over polarisations. The film is free-standing and has that mean ε, and the sunlight is AM1.5G. The sphere is far smaller than the wavelength, and a value for a range is a mean over photon energy.", "The lowest plasmon is taken as the first energy at which ε₁ rises through zero with an ε₂ under 2, or under 5 if that zero is sharp. The strongest peak of energy loss can lie far higher. Over 8 eV ε₁ often grazes zero, so the plasmon can be many eV wide, and another zero could have counted. Its energy hasn't been tested against measurement."], "structure": {"cell": {"a": 4.491, "b": 4.848, "c": 11.989}, "sites": [["Sr", "1a", 0, 0, 0], ["Sr", "1b", 0, 0.5, 0.4877], ["Sr", "1c", 0.5, 0, 0.2747], ["Sr", "1d", 0.5, 0.5, 0.7798], ["In", "1a", 0, 0, 0.6993], ["Ga", "1b", 0, 0.5, 0.1912], ["Ga", "1c", 0.5, 0, 0.5625], ["Ga", "1d", 0.5, 0.5, 0.0821]], "relaxed_in": "r²SCAN", "starting_structure": "a calculated one from the Alexandria database"}, "values": {"unscreened_plasma_energy_of_free_electrons_eV": 2.78, "least_unscreened_plasma_energy_over_polarisations_eV": 1.25, "polarisation_of_plasmon_and_onset": "along a", "lowest_plasmon_eV": 10.43, "interband_onset_eV": null, "reflectance_percent": {"450 nm": 44, "550 nm": 44, "633 nm": 44, "650 nm": 45}, "permittivity_at_633_nm": {"ε1": -1.1, "ε2": 11}, "interband_ε2": {"0.5 eV": 25, "0.75 eV": 14, "1 eV": 18, "1.25 eV": 17, "1.5 eV": 18, "2 eV": 11, "3 eV": 6.8, "5 eV": 5.0}, "plasmonic_quality_−ε1/ε2_at_633_nm": 0.1, "colour_CIELAB": {"L*": 72, "a*": -1, "b*": 0, "C*": 1}, "sunlight_absorbed_by_an_opaque_piece_percent": 51, "daylight_through_a_10_nm_film_percent": 39, "width_of_hyperbolic_range_eV": 0.0, "absorption_of_a_small_sphere_in_water_um2_per_um3": {"400 to 700 nm": 24, "700 to 1350 nm": 8.3}, "mean_interband_ε2_from_800_to_2500_nm": 17}, "ground_state": {"method": "r²SCAN", "program": "dft", "energy_above_hull_meV_per_atom": 35, "magnetic_order": "none"}, "notes_on_the_results": {"notes": ["The free electrons' plasma energy is 2.78 eV (3.6 along a, 3.0 along b and 1.2 along c). The plasmon is given for light polarised along a, where the crystal conducts best. That polarisation's ε₁ first rises through zero at 0.82 eV, but with an ε₂ of 14 that is too damped to count as a plasmon. The lowest zero that is sharp, or has little loss, is the plasmon at 10.43 eV.", "Up to 8 eV, the mean ε₂ of the transitions between bands has a local peak of 19 at 1.1 eV. For light polarised along a, the ε₂ of the transitions between bands is already over 1 at 0.3 eV, the lowest energy that is looked at, so no onset is given. A clear window, in which it stays under 1 just above the plasmon, is looked for only where the plasmon lies under 5 eV.", "At 633 nm, by axis, ε is −2.9 + 12i along a, 3.0 + 6.0i along b and −3.4 + 15i along c. Depending on the polarisation, it reflects 51% along a, 27% along b and 54% along c, a contrast of 26 points by the unrounded values.", "The absorption of a small sphere of it in water has no strong, clear peak between 0.5 and 5 eV, but rises to 94 μm² per μm³ by 5 eV. The sphere's plasmon needs ε₁ near −3.5 and a small ε₂.", "From 0.68 eV to 5.12 eV, ε₁ is negative for one polarisation and positive for another. But to count as hyperbolic it has to be larger in size than ε₂ in both, and no such range is 0.05 eV wide. Within that stretch it comes nearest at 3.28 eV, where ε is −3.7 + 5.2i along a, 3.1 + 6.4i along b and 0.27 + 4.8i along c."]}, "run_times": {"this_property": ["r²SCAN single point with independent-particle optics (8 atoms, 240 k-points, 120-point k-mesh for the optics, 138 bands, k·p interpolation between the k-points): 2.1 min on 4 vCPUs (AMD EPYC)."]}}